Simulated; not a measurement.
{"material": "amorphous SiO₂/largely crystalline HfO₂ with an oxide layer of 50% Be and 50% Ho, at 10.9×10¹⁴ cations/cm²", "family": "thinner and thicker dipole layers between amorphous silica and largely crystalline hafnia", "design": {"dopant": "Ho", "codopant": "Be", "share": 50, "cations": 12}, "added_cations_1e14_per_cm2": {"Be": 5.44, "Ho": 5.44}, "method": "Learned potentials made this structure. NEP89 quenched the two films, and PET-MAD relaxed them, and then, with every mass set to 25 u, melted the middle of the stack at 5000 K, held it at 3200 K for 4.5 ps, cooled it to 1400 K in 9 ps and then to 100 K, and relaxed it. r²SCAN in our DFT code at 500 eV (PAW, Γ point, dipole correction) then relaxed it for up to 12 steps, towards 0.12 eV/Å. Atoms tagged 0 stayed where the potentials put them, and those tagged 2 moved as one body. The undoped stacks' and crystalline oxides' values were calculated beforehand in our DFT code, with the same PAW files. A threshold shift is the vacuum step of a blank, which is the same stack with a layer of HfO₂, less this stack's. The learned potential is poor for open 4f shells, so it melted Y in place of Ho, and only the DFT relaxation tells the two apart. There Ho is trivalent, with its 4f electrons held in the core, so their levels are left out of the gap. The blank's layer has as many cations as this one. What HSE06 adds to the blank is taken from a blank with eight. No cell was tested for whether bonds still join the silica to the hafnia.", "check_against_measurements": "At this dose the method failed its check. With La, Al and Y, mean shifts from the blank were 0.37 V off, where predicting no shift gives 0.29, though the three came out in the measured order. From the stack with no layer, which wasn't the check's zero, they were 0.20 V off. The measured values were interpolated or scaled from other doses, and the other elements and quantities are unchecked at this one. No measured shift was compared for Be. No measured shift was compared for Ho.", "limits": "There is no silicon channel, gate metal or fixed charge, and the layer was put at the interface by hand. The potentials have no explicit long-range electrostatics. PET-MAD's energies favour large dipoles more than r²SCAN's do, so it probably exaggerates differences between layers. The slab's free faces can set its gap. The melt's height is fixed by an assumed volume for each oxide, which the added thickness mostly repeats.", "note": "This is one small glass. Its step scatters from glass to glass by 0.6 to 1.2 V, depending on the layer, so only the mean of many is a prediction. A state's shares are as our DFT code divides it among the atoms, and another division would give other shares.", "caution": "Some of these results are doubtful; see the notes after them.", "zero_of_the_shifts": "The blank only adds HfO₂ to HfO₂, which should shift nothing, yet its vacuum step lies 0.41 ± 0.05 V from that of the stack with no layer, for an unknown cause. So the zero of these shifts is unsure by about that much, and those from the blank were mostly more negative than the measured ones. This layer's mean shift is negative from the blank and positive from the stack with no layer, so the calculation doesn't show which way it moves a threshold.", "threshold_shift_of_all_cells_V": {"mean": -0.375, "standard_error": 0.075, "cells": 128, "mean_from_the_stack_with_no_layer": 0.035}, "r2SCAN": {"vacuum_step_hafnia_less_silica_eV": -1.827, "slab_gap_eV": 4.008, "highest_filled_state_shares": {"O": 0.95, "Si": 0.03, "Hf": 0.01, "Be": 0.0, "Ho": 0.01}, "lowest_empty_state_shares": {"O": 0.4, "Si": 0.0, "Hf": 0.6, "Be": 0.0, "Ho": 0.0}, "threshold_shift_V": 0.57, "largest_force_left_eV_per_angstrom": 0.052, "dopants": {"Be": {"effective_coordination_number": 3.22, "oxygen_bond_angstrom": 1.579, "share_of_its_oxygens_on_Si": 0.78, "share_of_its_oxygens_on_Hf": 0.33}, "Ho": {"effective_coordination_number": 5.26, "oxygen_bond_angstrom": 2.251, "share_of_its_oxygens_on_Si": 0.52, "share_of_its_oxygens_on_Hf": 0.59}}, "Si_O_Si_bridges": 34, "oxygens_on_one_Si": 28, "O_O_bonds": 0}, "HSE06_on_that_structure": {"vacuum_step_hafnia_less_silica_eV": -1.944, "slab_gap_eV": 5.078}, "structure_from_the_learned_potentials": {"cell_angstrom": [10.5, 10.5, 29.0], "elements": "O Si Si O O Si Si O O Si O O Si O O O O O Si O O O O O O O O O Si O O Si O O O Si Si O O O Si O O O Si O O Si O O Si Si Si O Si O O O O Si O O Si Si Si O Si Si O O O O Hf Hf O Hf Hf O O O Hf Hf O O O O O O O O O O Hf O O O Hf Hf Hf O O O O O O Hf O Hf O O O O O O O O O Hf Hf Hf O O O Hf O O O Hf O O Hf Hf Hf O O Hf O O Hf O O Hf O Hf Be Be O Ho O Be O Ho Be O Be O O Ho O O O Be O O Ho O O O Ho O Ho", "tags": "100010111110100100110000101010101110111100001000010111000110101000100110121112112212122212122221121221112221121211222221211111121211212222111122111111111111111111111111111", "positions_angstrom": [[7.493, 10.408, 9.449], [2.773, 7.508, 5.983], [5.548, 6.995, 6.787], [3.584, 1.217, 7.728], [2.712, 9.177, 16.135], [3.217, 6.475, 8.494], [10.39, 6.455, 9.995], [0.918, 4.004, 17.467], [0.367, 2.825, 10.337], [0.884, 3.984, 11.382], [7.54, 2.53, 9.283], [2.497, 7.604, 7.583], [9.973, 0.769, 15.233], [8.548, 8.969, 5.825], [0.393, 4.509, 6.562], [2.395, 3.627, 11.805], [6.854, 7.806, 7.299], [10.115, 5.268, 8.925], [3.585, 0.523, 9.182], [3.272, 9.464, 9.318], [9.142, 8.653, 8.396], [6.147, 5.694, 6.026], [2.276, 0.732, 5.596], [8.913, 0.657, 7.362], [3.47, 7.32, 14.201], [10.33, 0.14, 5.218], [0.888, 0.307, 14.646], [8.212, 4.478, 7.269], [9.632, 6.277, 15.191], [4.796, 1.503, 5.446], [9.372, 6.697, 11.235], [2.027, 4.667, 6.516], [3.474, 10.38, 13.4], [8.732, 7.165, 18.806], [5.046, 0.755, 9.829], [0.05, 9.358, 8.816], [6.313, 3.676, 9.485], [10.326, 4.12, 12.592], [9.541, 7.014, 13.775], [1.0, 0.985, 12.132], [6.69, 4.342, 6.726], [7.545, 0.778, 5.102], [4.416, 7.71, 5.831], [2.776, 3.269, 6.106], [5.088, 7.298, 14.405], [5.593, 3.934, 7.868], [2.401, 5.958, 5.548], [9.656, 5.201, 7.377], [9.346, 6.672, 6.766], [6.558, 9.255, 17.11], [8.824, 0.057, 5.83], [1.87, 3.47, 16.249], [4.698, 4.064, 16.947], [0.052, 0.111, 9.826], [1.202, 10.078, 5.923], [2.55, 5.073, 8.004], [4.798, 6.534, 8.148], [0.575, 7.881, 9.552], [7.052, 4.87, 10.309], [6.364, 1.635, 5.859], [5.539, 8.754, 10.532], [6.475, 1.238, 7.441], [6.174, 10.228, 10.407], [3.366, 1.736, 6.213], [7.773, 1.135, 8.425], [0.888, 9.844, 7.514], [0.95, 1.287, 10.577], [8.456, 7.984, 7.091], [6.737, 3.186, 5.614], [1.128, 5.567, 10.742], [2.465, 1.367, 10.0], [1.851, 8.677, 5.33], [6.415, 0.704, 18.313], [4.708, 2.177, 23.472], [2.882, 9.714, 20.351], [10.239, 0.526, 18.707], [9.963, 5.81, 17.958], [2.957, 1.028, 23.896], [1.121, 9.538, 18.152], [2.531, 1.951, 16.227], [2.955, 10.094, 22.369], [6.46, 10.093, 22.367], [3.337, 7.789, 18.718], [4.707, 3.43, 21.89], [6.366, 10.064, 20.218], [6.46, 8.72, 23.837], [9.958, 8.719, 23.848], [8.218, 8.682, 21.886], [5.663, 8.896, 14.31], [2.955, 6.281, 23.898], [8.338, 4.165, 17.673], [4.708, 0.705, 22.081], [9.955, 4.839, 22.373], [8.207, 5.958, 22.078], [6.458, 1.028, 23.895], [9.871, 4.787, 19.95], [8.032, 8.732, 19.791], [4.707, 7.427, 23.469], [7.8, 3.31, 15.66], [1.199, 8.681, 21.886], [8.21, 3.432, 21.889], [9.378, 2.214, 14.678], [3.076, 4.415, 20.211], [8.271, 10.387, 18.633], [1.206, 0.708, 22.08], [2.954, 4.84, 22.376], [4.706, 5.955, 22.083], [1.432, 8.386, 19.717], [6.586, 4.751, 20.277], [6.459, 3.469, 23.843], [5.938, 3.983, 15.936], [8.21, 0.708, 22.077], [7.158, 1.456, 16.527], [10.055, 9.489, 20.212], [1.206, 3.43, 21.893], [2.953, 8.72, 23.837], [6.457, 6.28, 23.896], [8.21, 2.175, 23.471], [6.457, 4.841, 22.372], [8.226, 3.544, 19.672], [4.708, 8.68, 21.886], [4.471, 10.48, 18.308], [6.067, 6.432, 13.463], [2.654, 0.272, 17.395], [6.248, 7.654, 19.473], [8.541, 6.632, 16.336], [1.015, 6.68, 18.779], [8.209, 7.427, 23.468], [0.519, 6.431, 16.067], [9.953, 3.467, 23.847], [4.647, 8.892, 19.726], [6.993, 10.113, 15.419], [1.204, 7.428, 23.47], [5.83, 0.876, 14.286], [9.954, 6.276, 23.898], [9.958, 10.089, 22.371], [9.957, 1.024, 23.898], [1.205, 5.956, 22.082], [4.916, 3.789, 19.709], [1.648, 1.422, 18.813], [8.871, 10.1, 14.937], [6.117, 2.097, 12.688], [2.957, 3.47, 23.848], [1.206, 2.174, 23.475], [4.137, 8.442, 10.017], [10.247, 3.639, 14.12], [3.227, 4.488, 16.302], [2.006, 8.988, 13.935], [6.56, 2.308, 19.494], [3.872, 3.247, 11.504], [6.62, 0.393, 11.822], [6.658, 6.763, 17.528], [2.046, 6.876, 11.154], [5.049, 5.179, 18.112], [4.895, 10.174, 13.783], [1.274, 7.61, 12.271], [9.678, 2.151, 19.727], [2.862, 7.045, 16.663], [3.228, 6.976, 10.089], [9.269, 4.678, 14.941], [7.245, 3.499, 13.541], [10.309, 7.155, 12.466], [5.109, 6.915, 16.015], [5.189, 3.236, 10.629], [1.204, 3.374, 19.624], [4.528, 2.769, 17.935], [4.273, 2.595, 12.864], [10.118, 1.018, 16.824], [2.317, 1.82, 13.581], [1.217, 3.53, 14.772], [7.624, 5.472, 12.304]]}, "structure_after_r2SCAN": {"cell_angstrom": [10.5, 10.5, 29.0], "elements": "O Si Si O O Si Si O O Si O O Si O O O O O Si O O O O O O O O O Si O O Si O O O Si Si O O O Si O O O Si O O Si O O Si Si Si O Si O O O O Si O O Si Si Si O Si Si O O O O Hf Hf O Hf Hf O O O Hf Hf O O O O O O O O O O Hf O O O Hf Hf Hf O O O O O O Hf O Hf O O O O O O O O O Hf Hf Hf O O O Hf O O O Hf O O Hf Hf Hf O O Hf O O Hf O O Hf O Hf Be Be O Ho O Be O Ho Be O Be O O Ho O O O Be O O Ho O O O Ho O Ho", "tags": "100010111110100100110000101010101110111100001000010111000110101000100110121112112212122212122221121221112221121211222221211111121211212222111122111111111111111111111111111", "positions_angstrom": [[7.548, 10.448, 9.505], [2.773, 7.508, 5.983], [5.548, 6.995, 6.787], [3.584, 1.217, 7.728], [3.312, 9.085, 15.798], [3.217, 6.475, 8.494], [10.52, 6.479, 9.916], [1.476, 3.86, 17.14], [0.598, 2.87, 10.011], [1.105, 3.963, 11.134], [7.632, 2.544, 9.238], [2.497, 7.604, 7.583], [10.398, 0.622, 14.847], [8.548, 8.969, 5.825], [0.393, 4.509, 6.562], [2.625, 3.636, 11.544], [6.854, 7.806, 7.299], [10.115, 5.268, 8.925], [3.65, 0.434, 9.129], [3.454, 9.363, 9.136], [9.142, 8.653, 8.396], [6.147, 5.694, 6.026], [2.276, 0.732, 5.596], [8.913, 0.657, 7.362], [3.906, 7.157, 13.856], [10.33, 0.14, 5.218], [1.325, 0.112, 14.302], [8.212, 4.478, 7.269], [10.07, 6.154, 14.951], [4.796, 1.503, 5.446], [9.543, 6.75, 11.162], [2.027, 4.667, 6.516], [3.873, 10.34, 12.938], [9.403, 6.962, 18.604], [5.098, 0.707, 9.795], [0.05, 9.358, 8.816], [6.429, 3.706, 9.439], [10.524, 4.107, 12.32], [9.748, 6.985, 13.643], [0.92, 1.303, 12.049], [6.69, 4.342, 6.726], [7.545, 0.778, 5.102], [4.416, 7.71, 5.831], [2.776, 3.269, 6.106], [5.517, 7.21, 14.083], [5.593, 3.934, 7.868], [2.401, 5.958, 5.548], [9.656, 5.201, 7.377], [9.346, 6.672, 6.766], [7.102, 9.093, 16.69], [8.824, 0.057, 5.83], [2.381, 3.386, 15.863], [5.187, 3.97, 16.605], [0.041, 0.116, 9.822], [1.202, 10.078, 5.923], [2.55, 5.073, 8.004], [4.798, 6.534, 8.148], [0.654, 7.911, 9.469], [7.204, 4.905, 10.189], [6.364, 1.635, 5.859], [5.648, 8.641, 10.41], [6.475, 1.238, 7.441], [6.189, 10.139, 10.354], [3.366, 1.736, 6.213], [7.773, 1.135, 8.425], [0.888, 9.844, 7.514], [0.976, 1.319, 10.471], [8.456, 7.984, 7.091], [6.737, 3.186, 5.614], [1.29, 5.588, 10.59], [2.521, 1.115, 10.058], [1.851, 8.677, 5.33], [7.077, 0.484, 17.962], [5.356, 1.996, 23.108], [3.51, 9.578, 19.989], [10.852, 0.354, 18.309], [10.562, 5.644, 17.656], [3.605, 0.847, 23.532], [1.784, 9.42, 17.785], [3.012, 1.854, 15.798], [3.603, 9.913, 22.005], [7.108, 9.912, 22.003], [3.97, 7.651, 18.367], [5.356, 3.249, 21.526], [7.006, 9.908, 19.87], [7.108, 8.539, 23.473], [10.606, 8.538, 23.484], [8.867, 8.501, 21.521], [6.05, 8.804, 13.891], [3.604, 6.1, 23.533], [8.933, 3.924, 17.342], [5.356, 0.524, 21.717], [10.603, 4.658, 22.009], [8.855, 5.777, 21.713], [7.107, 0.847, 23.531], [10.519, 4.594, 19.596], [8.683, 8.54, 19.454], [5.355, 7.246, 23.105], [8.306, 3.157, 15.424], [1.848, 8.5, 21.521], [8.858, 3.251, 21.524], [9.866, 2.121, 14.388], [3.686, 4.24, 19.876], [8.905, 10.143, 18.244], [1.855, 0.528, 21.716], [3.602, 4.66, 22.011], [5.354, 5.774, 21.718], [2.067, 8.254, 19.337], [7.215, 4.57, 19.918], [7.107, 3.288, 23.479], [6.444, 3.865, 15.622], [8.858, 0.527, 21.713], [7.683, 1.297, 16.197], [10.71, 9.35, 19.853], [1.855, 3.249, 21.529], [3.602, 8.54, 23.473], [7.106, 6.099, 23.532], [8.858, 1.994, 23.106], [7.106, 4.66, 22.008], [8.841, 3.35, 19.317], [5.357, 8.499, 21.521], [5.1, 10.364, 17.958], [6.51, 6.282, 13.232], [3.302, 0.209, 17.013], [6.873, 7.526, 19.103], [9.072, 6.451, 16.191], [1.677, 6.574, 18.311], [8.857, 7.246, 23.104], [1.02, 6.297, 15.706], [10.601, 3.286, 23.483], [5.268, 8.764, 19.361], [7.358, 10.013, 14.993], [1.852, 7.247, 23.106], [6.075, 0.857, 14.146], [10.602, 6.095, 23.533], [10.606, 9.908, 22.006], [10.606, 0.843, 23.534], [1.853, 5.775, 21.717], [5.524, 3.642, 19.335], [2.255, 1.284, 18.412], [9.23, 10.052, 14.471], [6.259, 2.128, 12.589], [3.606, 3.289, 23.484], [1.855, 1.993, 23.111], [4.264, 8.344, 9.888], [10.638, 3.534, 13.823], [3.73, 4.419, 15.946], [2.567, 8.887, 13.688], [7.154, 2.157, 19.06], [4.126, 3.422, 11.52], [6.446, 0.176, 11.879], [7.128, 6.706, 17.142], [2.211, 6.804, 11.143], [5.618, 5.062, 17.769], [5.404, 10.138, 13.146], [1.472, 7.612, 12.195], [10.303, 1.966, 19.356], [3.33, 6.938, 16.355], [3.333, 6.956, 10.077], [9.691, 4.572, 14.672], [7.641, 3.326, 13.27], [10.484, 7.249, 12.359], [5.541, 6.865, 15.705], [5.392, 3.202, 10.631], [1.825, 3.199, 19.265], [4.95, 2.685, 17.592], [4.504, 2.835, 12.918], [10.594, 0.811, 16.446], [2.622, 1.692, 13.276], [1.651, 3.47, 14.424], [8.04, 5.304, 12.143]]}, "notes_on_the_results": {"known_limit": "Where our DFT code holds a lanthanide's 4f shell in the core, it uses pslibrary's PAW files with an added f projector. That projector was set by agreement with VASP, so a repeat in VASP isn't wholly independent. "}, "run_times": ["melt and quench of 2 cells with the learned potential PET-MAD, 64 runs (171 atoms): 2,297 to 5,352 s each on 4 vCPUs (AMD EPYC, Intel Xeon).", "r²SCAN relaxation in our DFT code, 128 runs (171 atoms): 134 to 730 s each on 16 vCPUs (AMD EPYC, Intel Xeon).", "HSE06 single point in our DFT code, 4 runs (171 atoms): 404 to 484 s each on 16 vCPUs (AMD EPYC)."]}